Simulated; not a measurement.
{"formula": "In2SiF6", "space_group": "P6_3mc", "property": "electric field gradients and quadrupole couplings", "method": {"name": "r²SCAN", "program": "dft", "known_error": "In our tests on 74 crystals, 83 quadrupole couplings of various elements lay typically 10% from the measured ones, and within 25% four times in five, though small ones can be far off."}, "notes": ["The gradients are for atoms at rest. Vzz is the tensor's principal value of largest size. A coupling is the size of eQVzz/h, for the isotope's tabulated quadrupole moment Q (Stone, IAEA, INDC(NDS)-0833, 2021). A site's number counts its element's sites in the structure's order.", "Spin–orbit coupling is left out, which can move the gradients at and beside In. In our tests it moved some heavy elements' by next to nothing, and Bi's in Bi₂Se₃ by over half.", "The remaining notes are on the crystal's structure and ground state.", "The gap of a halide in r²SCAN is typically 25 to 35% too narrow, by our tests."], "caution": "The crystal's structure or ground state is in some doubt; see the notes after the results.", "values": {"sites": {"In1": {"Vzz_1e21_V_per_m2": 1.07, "asymmetry": 0.0, "Vzz_axis": "along c", "isotope": "115In", "quadrupole_coupling_size_MHz": 20.0, "highest_NQR_line_MHz": 3.33}, "In2": {"Vzz_1e21_V_per_m2": 0.14, "asymmetry": 0.0, "Vzz_axis": "along c", "isotope": "115In", "quadrupole_coupling_size_MHz": 2.62, "highest_NQR_line_MHz": 0.437}, "Si": {"Vzz_1e21_V_per_m2": 0.139, "asymmetry": 0.0}, "F1": {"Vzz_1e21_V_per_m2": 11.6, "asymmetry": 0.18}, "F2": {"Vzz_1e21_V_per_m2": 10.5, "asymmetry": 0.04}}}, "structure": {"cell": {"a": 5.815, "c": 9.803}, "sites": [["In", "2a", 0, 0, 0], ["In", "2b", "1/3", "2/3", 0.216], ["Si", "2b", "1/3", "2/3", 0.8197], ["F", "6c", 0.1946, 0.8054, 0.7213], ["F", "6c", 0.4715, 0.5285, 0.9197]], "relaxed_in": "r²SCAN", "starting_structure": "a calculated one from the Open Quantum Materials Database"}, "ground_state": {"method": "r²SCAN", "program": "dft", "energy_above_hull_meV_per_atom": 22, "magnetic_order": "none"}, "notes_on_the_results": {"notes": ["By Löwdin's projections, In1's p orbital along the axis of Vzz holds 0.14 electrons, and the two across it 0.16 each on average; In2's p orbital along the axis of Vzz holds 0.18 electrons, and the two across it 0.18 each on average. These counts move charge from anions to cations, so they compare only between sites with like neighbours, and to about 0.03 electron. In our tests an imbalance of under 0.2 electron followed the gradient poorly.", "The remaining notes are on the crystal's structure and ground state.", "The crystal lies 22 meV per atom above another structure of this formula, one built by analogy with a form of In₂TiF₆, in space group Fmmm."]}, "run_times": {"this_property": ["r²SCAN single point with electric field gradients (18 atoms, 196 k-points): 12 s on 4 vCPUs (AMD EPYC).", "r²SCAN single point (18 atoms, 196 k-points): 36 s on 4 vCPUs (Intel Xeon).", "Together these used 3.2 vCPU-minutes."]}}